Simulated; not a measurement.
{"material": "amorphous SiO₂/largely crystalline HfO₂ with an oxide layer of 50% Dy and 50% Ra", "family": "dipole layers between amorphous silica and largely crystalline hafnia", "design": {"dopant": "Dy", "codopant": "Ra", "share": 50}, "added_cations_1e14_per_cm2": {"Dy": 3.63, "Ra": 3.63}, "method": "Learned potentials made this structure. NEP89 quenched the two films, and PET-MAD relaxed them, and then, with every mass set to 25 u, melted the middle of the stack at 5000 K, held it at 3200 K for 4.5 ps, cooled it to 1400 K in 9 ps and then to 100 K, and relaxed it. r²SCAN in our DFT code at 500 eV (PAW, Γ point, dipole correction) then relaxed it for up to 12 steps, towards 0.12 eV/Å. Atoms tagged 0 stayed where the potentials put them, and those tagged 2 moved as one body. The undoped stacks' and crystalline oxides' values were calculated beforehand in our DFT code, with the same PAW files. A threshold shift is the vacuum step of a blank, which is the same stack with a layer of HfO₂, less this stack's. The learned potential is poor for open 4f shells, so it melted Y in place of Dy, and only the DFT relaxation tells the two apart. There Dy is trivalent, with its 4f electrons held in the core, so their levels are left out of the gap.", "check_against_measurements": "This method missed its check: for six elements, differences between mean shifts were 0.32 V off, where 0.25 was allowed and predicting no change gives 0.44. That supports a large change's direction, and not its size. The other quantities are unchecked. Measured with Dy alone, in other stacks: about −0.25 V from a 1 nm cap, of which an unknown share reached the interface (Van Elshocht et al., Journal of Vacuum Science and Technology B 27, 209, 2009). No measured shift was compared for Ra.", "limits": "There is no silicon channel, gate metal or fixed charge, and the layer was put at the interface by hand. The potentials have no explicit long-range electrostatics. PET-MAD's energies favour large dipoles more than r²SCAN's do, so it probably exaggerates differences between layers. The slab's free faces can set its gap. The melt's height is fixed by an assumed volume for each oxide, which the added thickness mostly repeats.", "note": "This is one small glass. Its step scatters from glass to glass by 0.6 to 1.2 V, depending on the layer, so only the mean of many is a prediction. A state's shares are as our DFT code divides it among the atoms, and another division would give other shares.", "caution": "Some of these results are doubtful; see the notes after them.", "zero_of_the_shifts": "The blank only adds HfO₂ to HfO₂, which should shift nothing, yet its vacuum step lies 0.26 ± 0.05 V from that of the stack with no layer, for an unknown cause. So the zero of these shifts is unsure by about that much, and those from the blank were mostly more negative than the measured ones.", "threshold_shift_of_all_cells_V": {"mean": -0.805, "standard_error": 0.084, "cells": 126, "mean_from_the_stack_with_no_layer": -0.534}, "r2SCAN": {"vacuum_step_hafnia_less_silica_eV": -1.5, "slab_gap_eV": 4.137, "highest_filled_state_shares": {"O": 0.95, "Si": 0.04, "Hf": 0.0, "Dy": 0.01, "Ra": 0.0}, "lowest_empty_state_shares": {"O": 0.39, "Si": 0.0, "Hf": 0.61, "Dy": 0.0, "Ra": 0.0}, "threshold_shift_V": 0.118, "largest_force_left_eV_per_angstrom": 0.044, "dopants": {"Dy": {"effective_coordination_number": 4.6, "oxygen_bond_angstrom": 2.211, "share_of_its_oxygens_on_Si": 0.71, "share_of_its_oxygens_on_Hf": 0.29}, "Ra": {"effective_coordination_number": 6.18, "oxygen_bond_angstrom": 2.783, "share_of_its_oxygens_on_Si": 0.43, "share_of_its_oxygens_on_Hf": 0.57}}, "Si_O_Si_bridges": 42, "oxygens_on_one_Si": 12, "O_O_bonds": 0}, "structure_from_the_learned_potentials": {"cell_angstrom": [10.5, 10.5, 30.0], "elements": "O O O O O O O O Si O Si O O O Si O Si O O Si O Si O O Si Si Si O O O Si O O O Si O Si O O O Si O O O O O O O O Si Si Si Si O Si O O O O Si O O Si O Si O Si O O O Si Si Hf O O Hf Hf O O O O Hf O O O O O Hf O Hf O O O O Hf O O Hf O Hf O Hf O O O O O O Hf O O O O Hf Hf Hf O Hf O O Hf O O O Hf O Hf O O O Hf Hf O O Hf O Hf O O O Hf O Hf O O O Dy Dy O O O Ra O O Dy Dy Ra Ra O O O Ra", "tags": "001010101101101100101000000111100101010101101000101000101111001110101011212122221212212111121121211212122211222212112122112122122122112111121211111111111111111111", "positions_angstrom": [[5.346, 7.885, 5.809], [6.791, 5.822, 6.21], [7.527, 7.177, 14.851], [0.037, 2.566, 7.025], [6.363, 7.986, 10.219], [3.437, 4.273, 8.444], [6.22, 2.855, 11.635], [1.665, 0.792, 6.057], [3.838, 6.778, 13.362], [6.266, 0.57, 10.472], [1.586, 2.216, 6.819], [7.236, 4.811, 10.209], [1.497, 8.307, 11.896], [2.336, 8.826, 7.556], [7.771, 0.463, 9.837], [1.987, 3.468, 10.447], [7.77, 0.373, 6.658], [4.191, 5.452, 6.186], [8.636, 3.601, 12.168], [1.474, 7.513, 8.032], [5.285, 2.619, 14.278], [8.383, 5.905, 6.479], [7.542, 0.557, 8.254], [5.347, 9.317, 8.006], [9.937, 8.491, 6.269], [5.214, 8.133, 9.12], [2.143, 9.734, 6.195], [2.776, 2.739, 12.933], [6.649, 5.15, 12.852], [3.844, 8.468, 10.015], [9.263, 2.115, 11.906], [5.153, 6.782, 8.205], [8.458, 3.424, 8.345], [4.661, 1.01, 12.427], [2.932, 2.97, 9.259], [5.176, 7.652, 13.542], [5.375, 6.476, 6.608], [7.24, 8.907, 12.632], [8.534, 5.994, 8.105], [3.402, 6.61, 11.785], [9.028, 3.075, 6.847], [8.808, 1.155, 13.118], [9.909, 4.871, 9.992], [8.937, 9.77, 6.359], [1.003, 4.658, 12.639], [9.098, 7.178, 5.733], [3.725, 9.862, 5.754], [1.899, 6.135, 7.252], [8.754, 1.594, 10.456], [8.52, 4.809, 9.215], [7.67, 8.333, 11.132], [2.922, 4.879, 7.013], [5.168, 9.394, 6.377], [10.449, 7.977, 7.724], [1.171, 8.211, 13.597], [0.84, 8.941, 5.49], [8.386, 9.559, 10.328], [0.395, 2.164, 12.031], [0.682, 9.519, 14.347], [3.956, 1.885, 13.678], [6.382, 10.398, 5.944], [2.355, 1.893, 8.206], [2.678, 7.732, 10.846], [4.186, 2.21, 9.992], [6.608, 8.232, 14.008], [8.192, 1.866, 6.15], [5.272, 1.699, 11.041], [2.261, 3.598, 6.222], [1.641, 7.188, 9.666], [8.988, 4.465, 5.995], [1.555, 3.336, 11.995], [7.164, 4.206, 11.708], [3.873, 2.526, 24.084], [9.122, 7.863, 20.51], [2.584, 4.279, 24.454], [5.43, 7.777, 19.064], [1.208, 4.278, 22.985], [0.086, 9.528, 22.688], [7.866, 6.021, 22.494], [7.86, 9.523, 22.493], [1.364, 9.48, 18.807], [3.87, 9.526, 24.085], [6.964, 4.286, 20.747], [5.339, 6.027, 22.687], [5.024, 7.776, 24.506], [1.72, 4.298, 20.713], [2.612, 9.526, 22.502], [5.625, 4.419, 18.659], [10.014, 7.262, 17.132], [0.445, 4.246, 18.807], [3.91, 8.015, 20.426], [7.83, 7.775, 24.446], [9.136, 0.782, 20.479], [6.798, 6.191, 18.745], [1.207, 7.779, 22.986], [9.645, 5.617, 19.53], [2.579, 0.776, 24.456], [2.633, 9.568, 20.38], [1.375, 7.723, 20.814], [3.876, 6.026, 24.082], [9.983, 1.261, 17.174], [6.459, 4.278, 22.98], [3.743, 0.585, 19.803], [10.27, 7.779, 24.51], [5.026, 4.277, 24.507], [2.582, 7.779, 24.458], [9.456, 2.883, 19.18], [7.955, 4.316, 15.832], [9.118, 9.526, 24.077], [2.616, 6.03, 22.501], [0.088, 2.529, 22.688], [5.334, 9.529, 22.69], [4.269, 5.911, 19.156], [9.12, 2.528, 24.078], [8.54, 2.8, 17.029], [0.08, 0.765, 19.064], [5.022, 0.778, 24.509], [2.823, 2.348, 20.348], [7.829, 0.779, 24.442], [10.269, 0.777, 24.506], [0.017, 7.737, 19.044], [6.643, 7.788, 20.869], [7.832, 4.28, 24.455], [7.605, 1.496, 15.858], [6.452, 0.778, 22.977], [7.862, 2.535, 22.494], [7.93, 9.572, 20.289], [0.091, 6.029, 22.693], [10.273, 4.276, 24.508], [1.367, 0.757, 20.862], [1.205, 0.778, 22.984], [9.12, 6.025, 24.08], [10.361, 4.19, 16.894], [2.67, 7.717, 14.079], [6.454, 7.778, 22.976], [7.0, 2.783, 18.43], [2.725, 6.186, 20.399], [6.678, 9.361, 18.735], [4.372, 8.423, 17.556], [2.614, 2.524, 22.502], [7.955, 6.159, 20.418], [5.336, 2.529, 22.689], [7.792, 2.371, 20.368], [6.651, 0.795, 20.824], [9.391, 9.538, 18.72], [1.554, 2.41, 18.774], [5.964, 4.648, 14.828], [6.829, 0.968, 13.862], [8.662, 7.139, 11.35], [5.008, 4.508, 16.846], [3.968, 5.471, 14.248], [0.823, 1.513, 14.817], [4.376, 3.273, 19.671], [6.416, 9.588, 14.906], [9.388, 5.951, 15.514], [0.017, 6.208, 11.458], [4.871, 0.517, 17.28], [3.016, 6.551, 16.564], [3.332, 1.015, 14.856], [0.109, 6.995, 13.834], [1.537, 6.117, 18.743], [8.9, 9.46, 16.133]]}, "structure_after_r2SCAN": {"cell_angstrom": [10.5, 10.5, 30.0], "elements": "O O O O O O O O Si O Si O O O Si O Si O O Si O Si O O Si Si Si O O O Si O O O Si O Si O O O Si O O O O O O O O Si Si Si Si O Si O O O O Si O O Si O Si O Si O O O Si Si Hf O O Hf Hf O O O O Hf O O O O O Hf O Hf O O O O Hf O O Hf O Hf O Hf O O O O O O Hf O O O O Hf Hf Hf O Hf O O Hf O O O Hf O Hf O O O Hf Hf O O Hf O Hf O O O Hf O Hf O O O Dy Dy O O O Ra O O Dy Dy Ra Ra O O O Ra", "tags": "001010101101101100101000000111100101010101101000101000101111001110101011212122221212212111121121211212122211222212112122112122122122112111121211111111111111111111", "positions_angstrom": [[5.346, 7.885, 5.809], [6.791, 5.822, 6.21], [7.383, 7.278, 14.698], [0.037, 2.566, 7.025], [6.37, 7.973, 10.196], [3.437, 4.273, 8.444], [6.235, 2.769, 11.625], [1.665, 0.792, 6.057], [3.722, 6.899, 13.264], [6.25, 0.516, 10.446], [1.586, 2.216, 6.819], [7.214, 4.773, 10.185], [1.469, 8.495, 11.79], [2.336, 8.826, 7.556], [7.765, 0.434, 9.827], [1.951, 3.481, 10.406], [7.77, 0.373, 6.658], [4.191, 5.452, 6.186], [8.602, 3.598, 12.153], [1.474, 7.513, 8.032], [5.106, 2.588, 14.164], [8.383, 5.905, 6.479], [7.542, 0.557, 8.254], [5.347, 9.317, 8.006], [9.937, 8.491, 6.269], [5.214, 8.133, 9.12], [2.143, 9.734, 6.195], [2.701, 2.774, 12.85], [6.547, 5.093, 12.813], [3.842, 8.5, 9.99], [9.22, 2.105, 11.897], [5.153, 6.782, 8.205], [8.458, 3.424, 8.345], [4.553, 0.969, 12.315], [2.932, 2.97, 9.259], [5.099, 7.716, 13.254], [5.375, 6.476, 6.608], [7.221, 8.979, 12.54], [8.534, 5.994, 8.105], [3.213, 6.638, 11.722], [9.028, 3.075, 6.847], [8.755, 1.174, 13.119], [9.9, 4.89, 10.001], [8.937, 9.77, 6.359], [0.9, 4.651, 12.617], [9.098, 7.178, 5.733], [3.725, 9.862, 5.754], [1.899, 6.135, 7.252], [8.715, 1.581, 10.448], [8.52, 4.809, 9.215], [7.684, 8.326, 11.094], [2.922, 4.879, 7.013], [5.168, 9.394, 6.377], [10.449, 7.977, 7.724], [1.113, 8.389, 13.488], [0.84, 8.941, 5.49], [8.409, 9.527, 10.263], [0.344, 2.159, 11.976], [0.598, 9.698, 14.193], [3.809, 1.822, 13.556], [6.382, 10.398, 5.944], [2.355, 1.893, 8.206], [2.625, 7.832, 10.797], [4.205, 2.225, 9.942], [6.467, 8.314, 13.856], [8.192, 1.866, 6.15], [5.254, 1.656, 10.988], [2.261, 3.598, 6.222], [1.614, 7.217, 9.644], [8.988, 4.465, 5.995], [1.472, 3.348, 11.938], [7.128, 4.174, 11.686], [3.481, 2.581, 23.853], [8.71, 7.913, 20.28], [2.192, 4.334, 24.223], [5.022, 7.78, 18.789], [0.816, 4.333, 22.753], [-0.307, 9.583, 22.456], [7.473, 6.076, 22.262], [7.468, 9.578, 22.262], [0.971, 9.55, 18.584], [3.478, 9.581, 23.854], [6.569, 4.34, 20.538], [4.946, 6.082, 22.455], [4.632, 7.831, 24.274], [1.31, 4.359, 20.509], [2.219, 9.581, 22.27], [5.233, 4.43, 18.465], [9.754, 7.321, 16.894], [0.08, 4.317, 18.62], [3.501, 8.073, 20.153], [7.437, 7.83, 24.214], [8.726, 0.842, 20.229], [6.408, 6.202, 18.497], [0.815, 7.834, 22.755], [9.235, 5.702, 19.265], [2.187, 0.831, 24.225], [2.249, 9.634, 20.136], [0.973, 7.794, 20.599], [3.483, 6.081, 23.851], [9.663, 1.357, 17.0], [6.067, 4.333, 22.748], [3.34, 0.637, 19.54], [9.878, 7.834, 24.278], [4.634, 4.332, 24.276], [2.189, 7.834, 24.226], [9.066, 2.992, 18.997], [7.649, 4.474, 15.797], [8.726, 9.581, 23.846], [2.223, 6.085, 22.27], [-0.304, 2.583, 22.457], [4.942, 9.583, 22.458], [3.882, 5.915, 18.967], [8.728, 2.582, 23.846], [8.212, 2.889, 16.879], [-0.3, 0.802, 18.85], [4.629, 0.832, 24.278], [2.447, 2.382, 20.111], [7.436, 0.834, 24.211], [9.876, 0.832, 24.275], [-0.374, 7.795, 18.825], [6.238, 7.813, 20.65], [7.439, 4.334, 24.224], [7.313, 1.624, 15.677], [6.059, 0.833, 22.746], [7.47, 2.59, 22.263], [7.526, 9.613, 20.04], [-0.301, 6.084, 22.462], [9.881, 4.331, 24.277], [0.972, 0.805, 20.648], [0.813, 0.833, 22.753], [8.728, 6.08, 23.849], [10.117, 4.247, 16.674], [2.608, 7.881, 13.986], [6.062, 7.833, 22.745], [6.62, 2.803, 18.227], [2.336, 6.249, 20.172], [6.261, 9.381, 18.538], [4.02, 8.33, 17.257], [2.221, 2.579, 22.271], [7.548, 6.21, 20.174], [4.944, 2.583, 22.457], [7.389, 2.418, 20.143], [6.26, 0.842, 20.619], [9.006, 9.584, 18.498], [1.178, 2.484, 18.565], [5.692, 4.597, 14.743], [6.701, 1.02, 13.704], [8.646, 7.112, 11.34], [4.58, 4.422, 16.672], [3.839, 5.586, 14.13], [0.71, 1.752, 14.81], [4.015, 3.335, 19.559], [6.21, 9.661, 14.736], [9.138, 6.028, 15.306], [0.062, 6.272, 11.426], [4.721, 0.461, 16.941], [2.561, 6.393, 16.33], [3.163, 0.948, 14.698], [0.076, 7.132, 13.697], [1.151, 6.175, 18.559], [8.805, 9.58, 15.804]]}, "notes_on_the_results": {"known_limit": "Where our DFT code holds a lanthanide's 4f shell in the core, it uses pslibrary's PAW files with an added f projector. That projector was set by agreement with VASP, so a repeat in VASP isn't wholly independent. "}, "run_times": ["melt and quench of 2 cells with the learned potential PET-MAD, 64 runs (162 atoms): 3,016 to 5,166 s each on 4 vCPUs (AMD EPYC, Intel Xeon).", "r²SCAN relaxation in our DFT code, 126 runs (162 atoms): 286 to 3,027 s each on 16 vCPUs (AMD EPYC, Intel Xeon).", "HSE06 single point in our DFT code, 4 runs (162 atoms): 567 to 840 s each on 16 vCPUs (AMD EPYC)."]}